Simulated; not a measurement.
{"formula": "Ca2HfTiO6", "space_group": "P2_1/c", "property": "large polarons", "method": {"name": "r²SCAN, by Fröhlich's model and Feynman's solution of it, from the band masses, the Born charges and the vibrations at Γ", "program": "dft", "known_error": "In our tests on six simple semiconductors and halides, the electrons' coupling lay within 20% of the value that follows from measurements in five (listed by Devreese, arXiv:cond-mat/0004497) and was half of it in CuCl (whose measured phonon we took from memory), and holes, edges of d or f bands and compounds of Pb, Bi or Po weren't tested."}, "notes": ["Spin–orbit coupling is left out. Where an edge is made of the levels of Hf, other than s levels, it can change that carrier's mass severalfold, and the other values change with the mass.", "Masses are in electron masses, at the polar phonons' energy from each band edge, and α is the Fröhlich coupling. The model leaves out short-range forces, which can trap a carrier whatever its α.", "The remaining notes are on the crystal's structure and ground state.", "In a wide-gap oxide of Ti, V, Nb, Ta, Mo or W, the gap in r²SCAN is typically 0 to 15% below the measured edge of absorption, by our tests."], "structure": {"cell": {"a": 5.458, "b": 5.6, "c": 9.501, "beta": 124.85}, "sites": [["Ca", "4e", 0.2618, 0.0479, 0.7501], ["Hf", "2a", 0, 0, 0], ["Ti", "2d", 0.5, 0, 0.5], ["O", "4e", 0.1656, 0.0288, 0.2572], ["O", "4e", 0.2587, 0.6991, 0.0477], ["O", "4e", 0.3524, 0.2117, 0.0489]], "relaxed_in": "r²SCAN", "starting_structure": "a calculated one from the Alexandria database"}, "values": {"electron_frohlich_coupling": 2.83, "electron_polaron_binding_meV": 238, "electron_polaron_mass_m_e": 2.5, "hole_frohlich_coupling": 3.32, "hole_polaron_binding_meV": 282, "hole_polaron_mass_m_e": 5.4, "mean_longitudinal_polar_phonon_meV": 81}, "ground_state": {"method": "r²SCAN", "program": "dft", "energy_above_hull_meV_per_atom": 12, "magnetic_order": "none"}, "notes_on_the_results": {"notes": ["ε∞ is 4.76 and ε₀ is 49.7, and 1/ε∞ − 1/ε₀, as a mean over directions, is 0.190. The longitudinal polar modes that screen most lie between 58 and 92 meV.", "Electrons, at Γ: the conductivity mass is 1.4, and α uses ⟨√m⟩² = 1.3. Summed over the polar modes, α is 2.83, and with a mean phonon of 81 meV the length √(ħ/2mω) is 6.0 Å. The polaron is bound by 238 meV, and its mass is 2.5. By direction and band, the masses run from about 1.0 to 3.1 or more, so one mass stands for them only roughly.", "Holes, at Γ: the conductivity mass is 2.4, and α uses ⟨√m⟩² = 1.8, over 2 bands. Summed over the polar modes, α is 3.32, and with a mean phonon of 81 meV the length √(ħ/2mω) is 5.1 Å. The polaron is bound by 282 meV, and its mass is 5.4. With the band's anisotropy, the coupling adds to the polaron's mass, to first order, as α = 3.70 would in a round band. The bands' mixing, which is left out, would make the polaron heavier. By direction and band, the masses run from about 0.49 to 4.4 or more, so one mass stands for them only roughly. So heavy a carrier, with so short a length, may really be a small polaron, which this model doesn't describe. Many carriers would lie further from the edge than the band was followed, so the conductivity mass and the polaron's mass are rough.", "Each band within 0.12 eV of an edge is calculated out to 0.4 Å⁻¹ from it, and interpolated smoothly between the calculated directions. The conductivity mass is from the carriers' mean squared speed in those bands, by Boltzmann's weights. Their kT is set to two fifths of the phonons' energy, so that a parabolic band's current would be carried at that energy.", "For the coupling and the range of masses, a band is taken as a parabola in each direction, which understates α and the polaron's mass where it flattens further out. Where it doesn't reach the phonons' energy, the parabola is fitted where it comes nearest to that, and is rough. In the coupling, a split-off band counts by its Boltzmann factor at 300 K, or is left out if it's over 0.04 eV away and flat in some direction. A polaron's mass is the conductivity mass times the factor that Feynman's whole solution gives for the ellipsoid that best fits its band."]}, "run_times": {"this_property": ["r²SCAN DFPT Γ-point phonons, permittivity and Born charges with their ground state (20 atoms, 36 k-points, further k-points of its own for the field's response): 70 s on 16 vCPUs (Intel Xeon).", "r²SCAN single point with band energies (20 atoms, 36 k-points, bands at 105 k-points): 8 s on 16 vCPUs (AMD EPYC).", "r²SCAN single point with band energies (20 atoms, 36 k-points, bands at 1 k-point): 13 s on 4 vCPUs (Intel Xeon).", "r²SCAN single point with band energies (20 atoms, 36 k-points, bands at 169 k-points): 39 s on 4 vCPUs (Intel Xeon).", "Together these used 24 vCPU-minutes."]}}